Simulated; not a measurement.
{"formula": "Ca2Ti6O11N2", "space_group": "Cm", "property": "effective masses", "method": {"name": "r²SCAN without spin–orbit coupling or phonons, as the bare bands' conductivity masses, averaged over each edge's carriers at 300 K", "program": "The DFT code and BoltzTraP2 26.3.1", "known_error": "We have no test on bands as narrow as its holes', whose masses depend strongly on the functional, and whose real carriers often hop as small polarons, while in our tests the electrons' masses of 12 semiconductors were 8% off HSE06's."}, "notes": ["A carrier's mass is the harmonic mean over directions.", "The distance to the next band is the least at one k-point, among the states within 0.1 eV of the edge.", "Values are capped at 50 mₑ. A heavier mass is only rough, and the interpolation's noise can make it far too light.", "Coordinates of k are in the reciprocal axes of the conventional cell.", "The remaining notes are on the crystal's structure and ground state.", "The gap in r²SCAN is typically 20 to 30% too narrow, by our tests."], "caution": "The crystal's structure or ground state is in some doubt; see the notes after the results.", "values": {"electron_mass_mₑ": 1.9, "electron_masses_by_direction_mₑ": {"along b": 0.92, "along a": 2.1, "normal to the ab plane": "over 50"}, "electron_density_of_states_mass_mₑ": 2.8, "effective_density_of_conduction_states_at_300_K_per_cm3": 1.2e+20, "conduction_bottom_at": "Γ", "distance_to_the_next_conduction_band_eV": 0.35, "hole_mass_mₑ": 17, "hole_masses_by_direction_mₑ": {"along b": 10, "at 24° from [101]": 16, "along [10−1]": "over 50"}, "hole_density_of_states_mass_mₑ": 18, "effective_density_of_valence_states_at_300_K_per_cm3": 1.8e+21, "valence_top_at": "near k = (0, 0.33, 0)", "distance_to_the_next_valence_band_eV": 0.44}, "structure": {"cell": {"a": 14.825, "b": 3.735, "c": 9.498, "beta": 101.16}, "sites": [["Ca", "2a", 0, 0, 0], ["Ca", "2a", 0.0825, 0, 0.5376], ["Ti", "2a", 0.3088, 0, 0.0493], ["Ti", "2a", 0.3665, 0, 0.3762], ["Ti", "2a", 0.4213, 0, 0.6986], ["Ti", "2a", 0.6588, 0, 0.8742], ["Ti", "2a", 0.6915, 0, 0.2405], ["Ti", "2a", 0.7686, 0, 0.555], ["O", "2a", 0.1735, 0, 0.9176], ["O", "2a", 0.2285, 0, 0.2306], ["O", "2a", 0.2845, 0, 0.5771], ["O", "2a", 0.3793, 0, 0.9221], ["O", "2a", 0.4074, 0, 0.2063], ["O", "2a", 0.5326, 0, 0.8315], ["O", "2a", 0.5893, 0, 0.1073], ["O", "2a", 0.6499, 0, 0.4153], ["O", "2a", 0.6758, 0, 0.6935], ["O", "2a", 0.7703, 0, 0.0481], ["O", "2a", 0.8881, 0, 0.706], ["N", "2a", 0.4688, 0, 0.5328], ["N", "2a", 0.8249, 0, 0.3929]], "relaxed_in": "r²SCAN", "starting_structure": "a calculated one from the Materials Project"}, "ground_state": {"method": "r²SCAN", "program": "dft", "energy_above_hull_meV_per_atom": 88, "magnetic_order": "none"}, "notes_on_the_results": {"notes": ["Electrons, whose edge lies at Γ: 0.92 mₑ along b, 2.08 along a and 66 normal to the ab plane, with a harmonic mean of 1.90. Their density-of-states mass, with all bands and valleys, is 2.79 mₑ. At the edge's own wavevector, the next band lies 0.46 eV higher. Among the states within 0.1 eV of the edge, that vertical distance falls to about 0.35 eV.", "Holes, whose edge lies at a point near k = (0, 0.33, 0): 10.1 mₑ along b, 16.3 at 24° from [101] and 80 along [10−1], with a harmonic mean of 17.4. Their density-of-states mass, with all bands and valleys, is 17.6 mₑ. At the edge's own wavevector, the next band lies 0.52 eV lower. Among the states within 0.1 eV of the edge, that vertical distance falls to about 0.44 eV.", "The remaining notes are on the crystal's structure and ground state.", "The crystal's relaxation moved far from the starting structure.", "Another structure of this formula, one from the Materials Project in space group Cm too but with its atoms arranged differently, lies 19 meV per atom below the crystal."]}, "run_times": {"this_property": ["r²SCAN single point with band energies, 5 runs (21 atoms, 36 k-points): from 11 s (bands at 69 k-points) to 60 s (bands at 320 k-points) on 16 vCPUs (Intel Xeon), summing to 3.6 min.", "r²SCAN single point with band energies (21 atoms, 36 k-points, bands at 1 k-point): 20 s on 4 vCPUs (Intel Xeon).", "BoltzTraP2, band interpolation and Boltzmann transport (21 atoms, 4 bands, 554 irreducible k-points): 7 s on 4 vCPUs (AMD EPYC).", "Together these used 59 vCPU-minutes."]}}